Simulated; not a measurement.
{"material": "amorphous ErPrO₃ on AlGaAs₂", "family": "amorphous insulators on silicon, germanium and other cubic channels", "design": {"channel": "AlGaAs2", "host": "Pr", "guest": "Er", "share": 0.5, "nitrogen": 0}, "what": "one periodic stack of amorphous ErPrO₃ and AlGaAs₂(001), with two interfaces", "formula": "Al24Er24Ga24Pr24As40O84", "method": "A stack is periodic, with two abrupt interfaces on AlGaAs₂(001), and has no native oxide, interlayer, hydrogen or fixed charge. Both of the channel's faces end in Al and Ga. The insulator has just enough extra anions to take the electrons of the faces' cut bonds. The channel is an unstrained, ordered cell of eight atoms, and not a random alloy. The insulator was melted and quenched between the faces by the learned potential PET-MAD, with every mass set to 25 u, under restraints that keep the channel whole, its back bonds free of anions, the anions apart and the film unpolarised. Then r²SCAN relaxed it for up to about eight steps at one k-point, with the channel's inner planes held, and lined up the two sides by the potentials at their atoms. The insulator's edges are medians over 6 cells of the glass alone, which PET-MAD quenched and r²SCAN relaxed. They are from PBE0 with 1/ε∞ of exact exchange, in one snapshot of PET-MAD's zero-point and 300 K vibrations. The channel's edges are HSE06's at r²SCAN's lattice, with the valence edge raised as spin–orbit coupling raises r²SCAN's. The code is our DFT code, but for the channel's lattice and spin–orbit shift and the glass's ε∞, which are VASP's.", "check_against_measurements": {"summary": "This method failed its check, against internal photoemission from one group on 12 channels and photoemission from seven groups on silicon. Between channels, a change in the insulator's conduction edge over the channel's valence edge was 0.68 eV off (root mean square), where 0.5 was allowed and predicting no change gives 0.70. A change of insulator was 0.69 eV off for electrons, against 0.64, and 0.87 for holes, against 0.92. Without silica, both were about twice as far off as predicting no change. Against internal photoemission, the conduction edges of insulators other than silica lay 0.5 eV too low on silicon, on average, and 0.5 eV too high on germanium. Barriers for holes were 0.7 eV too high on average, and Al₂O₃'s and HfO₂'s on silicon 0.9 to 2.3 eV too high. Nine of the alloy channels weren't compared, SiGe among them. The channel's gap, which the barrier for electrons subtracts, is unchecked, as are the density, the permittivity and the bonds.", "properties": {}}, "known_limit": "Where our DFT code holds a lanthanide's 4f shell in the core, it uses pslibrary's PAW files with an added f projector. That projector was set by agreement with VASP, so a repeat in VASP isn't wholly independent.", "caveats": ["The potential feels no long-range field, and it sets where the ions near the interface end up, and so the interface's dipole. Melting eight pairs again in r²SCAN moved their mean barriers by up to 0.7 eV, and the standard errors leave that out.", "A stack has a gap if r²SCAN gives it over 0.3 eV at its one k-point. The others are averaged in, and the mean is unsound if they are the majority.", "The learned potential treated Er as Y. DFT has Er with its 4f shell in the core, so the edges leave out any 4f levels.", "The learned potential treated Pr as La. DFT has Pr with its 4f shell in the core, so the edges leave out any 4f levels.", "By our own rule, a cell is partly crystallised if its cations' strongest Bragg peak is over half a perfect crystal's. Glassy ones have 0.15 to 0.4 of it, and some lie between.", "The hybrid's gaps of these glasses can miss those of real films by about 2 eV either way. Silica's is 9.9 eV against a measured 8.9 (Afanas'ev and Stesmans, 2000)."], "this_stack": {"electron_barrier_ev": 1.483, "hole_barrier_ev": 1.972, "r2scan_gap_at_one_k_point_ev": 1.947}, "mean_of_all_stacks": {"electron_barrier_ev": 1.055, "hole_barrier_ev": 2.4, "percent_with_a_gap": 100.0}, "partly_crystallised": false, "strongest_bragg_peak_of_the_cations": 0.226, "mean_atom_of_the_channel_faces": {"bonds_to_insulator_anions": 1.938, "bonds_to_insulator_cations": 0.0, "bonds_along_the_face": 0.0, "share_with_under_four_bonds": 0.062}, "largest_force_left_ev_angstrom": 0.431, "quench_ps": 13.8, "structure_from_learned_potential": {"lattice_angstrom": [[11.347, 0.0, 0.0], [0.0, 11.347, 0.0], [0.0, 0.0, 33.474]], "sites_fractional": [["Al", 0.0183, 0.0344, 0.4233], ["Ga", 0.2249, 0.2288, 0.4259], ["Al", 0.0015, 0.4736, 0.4295], ["Ga", 0.2829, 0.7606, 0.4224], ["Al", 0.4805, 0.969, 0.4318], ["Ga", 0.7701, 0.281, 0.4192], ["Al", 0.5287, 0.5376, 0.4348], ["Ga", 0.7224, 0.7139, 0.4104], ["As", 0.1338, 0.3773, 0.3817], ["As", 0.3786, 0.119, 0.3865], ["As", 0.1337, 0.8822, 0.3845], ["As", 0.3913, 0.6224, 0.3828], ["As", 0.6188, 0.3892, 0.3847], ["As", 0.8753, 0.1315, 0.3794], ["As", 0.6254, 0.8819, 0.3828], ["As", 0.8944, 0.6226, 0.3847], ["Al", 0.005, 0.2554, 0.3387], ["Ga", 0.255, 0.0032, 0.3395], ["Al", 0.0075, 0.7576, 0.3403], ["Ga", 0.2572, 0.5032, 0.3398], ["Al", 0.4993, 0.2514, 0.3415], ["Ga", 0.7532, 0.0031, 0.3383], ["Al", 0.5022, 0.7526, 0.3387], ["Ga", 0.7535, 0.5012, 0.3397], ["As", 0.1246, 0.125, 0.2966], ["As", 0.3754, 0.375, 0.2966], ["As", 0.1246, 0.625, 0.2966], ["As", 0.3754, 0.875, 0.2966], ["As", 0.6246, 0.125, 0.2966], ["As", 0.8754, 0.375, 0.2966], ["As", 0.6246, 0.625, 0.2966], ["As", 0.8754, 0.875, 0.2966], ["Al", 0.0, 0.0, 0.2542], ["Ga", 0.25, 0.25, 0.2542], ["Al", 0.0, 0.5, 0.2542], ["Ga", 0.25, 0.75, 0.2542], ["Al", 0.5, 0.0, 0.2542], ["Ga", 0.75, 0.25, 0.2542], ["Al", 0.5, 0.5, 0.2542], ["Ga", 0.75, 0.75, 0.2542], ["As", 0.1246, 0.375, 0.2119], ["As", 0.3754, 0.125, 0.2119], ["As", 0.1246, 0.875, 0.2119], ["As", 0.3754, 0.625, 0.2119], ["As", 0.6246, 0.375, 0.2119], ["As", 0.8754, 0.125, 0.2119], ["As", 0.6246, 0.875, 0.2119], ["As", 0.8754, 0.625, 0.2119], ["Al", 0.0, 0.25, 0.1695], ["Ga", 0.25, 0.0, 0.1695], ["Al", 0.0, 0.75, 0.1695], ["Ga", 0.25, 0.5, 0.1695], ["Al", 0.5, 0.25, 0.1695], ["Ga", 0.75, 0.0, 0.1695], ["Al", 0.5, 0.75, 0.1695], ["Ga", 0.75, 0.5, 0.1695], ["As", 0.1246, 0.125, 0.1271], ["As", 0.3754, 0.375, 0.1271], ["As", 0.1246, 0.625, 0.1271], ["As", 0.3754, 0.875, 0.1271], ["As", 0.6246, 0.125, 0.1271], ["As", 0.8754, 0.375, 0.1271], ["As", 0.6246, 0.625, 0.1271], ["As", 0.8754, 0.875, 0.1271], ["Al", 0.9992, 0.0004, 0.0866], ["Ga", 0.2445, 0.2539, 0.0823], ["Al", 0.0015, 0.5003, 0.0819], ["Ga", 0.2526, 0.7476, 0.0836], ["Al", 0.5015, 0.9964, 0.0833], ["Ga", 0.7487, 0.2512, 0.0858], ["Al", 0.4971, 0.5023, 0.0852], ["Ga", 0.7483, 0.7503, 0.0842], ["As", 0.114, 0.3749, 0.0333], ["As", 0.3748, 0.124, 0.0416], ["As", 0.121, 0.8768, 0.0443], ["As", 0.3799, 0.6221, 0.0389], ["As", 0.6204, 0.3739, 0.0441], ["As", 0.8698, 0.1202, 0.0448], ["As", 0.6167, 0.8602, 0.0386], ["As", 0.877, 0.6315, 0.0396], ["Al", 0.0036, 0.2019, 0.9957], ["Ga", 0.2236, 0.0188, 0.0027], ["Al", 0.9815, 0.7858, 0.9978], ["Ga", 0.2767, 0.4821, 0.9945], ["Al", 0.4782, 0.2707, 0.0014], ["Ga", 0.7632, 0.9756, 0.0039], ["Al", 0.526, 0.7085, 0.9899], ["Ga", 0.7342, 0.509, 0.0037], ["O", 0.992, 0.9866, 0.7057], ["O", 0.2352, 0.944, 0.6929], ["O", 0.9364, 0.9404, 0.4532], ["O", 0.2376, 0.5555, 0.9469], ["Er", 0.6996, 0.5416, 0.9095], ["O", 0.3888, 0.8594, 0.4491], ["O", 0.8591, 0.4308, 0.7129], ["O", 0.8895, 0.6778, 0.6825], ["O", 0.8953, 0.1155, 0.5266], ["O", 0.2842, 0.4238, 0.7439], ["O", 0.7892, 0.8787, 0.8744], ["Pr", 0.2847, 0.5789, 0.6186], ["Er", 0.1753, 0.3214, 0.7869], ["O", 0.6489, 0.339, 0.778], ["Er", 0.3301, 0.2904, 0.702], ["O", 0.4619, 0.9657, 0.6401], ["Er", 0.658, 0.4343, 0.7147], ["Pr", 0.9697, 0.2824, 0.4987], ["O", 0.4753, 0.9576, 0.8746], ["Er", 0.9524, 0.4925, 0.8504], ["O", 0.3895, 0.402, 0.8598], ["Er", 0.7626, 0.7292, 0.8366], ["O", 0.5516, 0.1586, 0.8275], ["O", 0.6042, 0.8429, 0.8129], ["Er", 0.6566, 0.0029, 0.8476], ["O", 0.2285, 0.7483, 0.8791], ["O", 0.5979, 0.643, 0.8657], ["O", 0.0659, 0.4749, 0.4762], ["O", 0.2166, 0.6947, 0.4676], ["O", 0.765, 0.1204, 0.7118], ["O", 0.3374, 0.1641, 0.9059], ["O", 0.6399, 0.6385, 0.4496], ["O", 0.0916, 0.1496, 0.4486], ["O", 0.0204, 0.9661, 0.789], ["O", 0.5464, 0.2073, 0.9597], ["O", 0.3563, 0.4517, 0.5661], ["O", 0.1701, 0.9245, 0.5078], ["Er", 0.4127, 0.8019, 0.8303], ["Pr", 0.0701, 0.8003, 0.6798], ["Pr", 0.4676, 0.9955, 0.9408], ["O", 0.5291, 0.2734, 0.7009], ["Pr", 0.7092, 0.7266, 0.6448], ["O", 0.1186, 0.488, 0.8131], ["O", 0.6381, 0.3572, 0.8968], ["Er", 0.0884, 0.8529, 0.8384], ["O", 0.0598, 0.714, 0.961], ["O", 0.9563, 0.6926, 0.8254], ["O", 0.6918, 0.5108, 0.6553], ["O", 0.4602, 0.4646, 0.4731], ["Pr", 0.1243, 0.2074, 0.9085], ["Pr", 0.9081, 0.9956, 0.584], ["O", 0.7258, 0.2298, 0.4698], ["O", 0.8906, 0.3725, 0.438], ["O", 0.5531, 0.04, 0.4699], ["O", 0.0854, 0.6937, 0.7394], ["Pr", 0.91, 0.6175, 0.7515], ["Pr", 0.7206, 0.7149, 0.5325], ["Er", 0.0557, 0.807, 0.479], ["Er", 0.8551, 0.9692, 0.7506], ["Er", 0.9979, 0.5289, 0.9486], ["Er", 0.4482, 0.3169, 0.9133], ["Pr", 0.5873, 0.154, 0.7566], ["O", 0.569, 0.9649, 0.722], ["O", 0.8884, 0.893, 0.9785], ["O", 0.7476, 0.9349, 0.6301], ["Er", 0.738, 0.236, 0.9409], ["O", 0.3055, 0.1856, 0.6005], ["O", 0.1627, 0.205, 0.8405], ["O", 0.1612, 0.1971, 0.6858], ["O", 0.5607, 0.7353, 0.6863], ["O", 0.2105, 0.6607, 0.555], ["Er", 0.603, 0.775, 0.7496], ["O", 0.0296, 0.0145, 0.8777], ["O", 0.0733, 0.4223, 0.9017], ["O", 0.1335, 0.1358, 0.9803], ["O", 0.8263, 0.6416, 0.5907], ["O", 0.2749, 0.9453, 0.9573], ["Er", 0.7281, 0.2877, 0.8371], ["Er", 0.02, 0.682, 0.576], ["Er", 0.2492, 0.7558, 0.943], ["O", 0.0381, 0.2061, 0.7636], ["O", 0.7827, 0.0882, 0.7998], ["O", 0.0763, 0.5394, 0.6195], ["Pr", 0.2747, 0.6275, 0.7483], ["O", 0.3852, 0.3701, 0.9757], ["Pr", 0.2568, 0.4714, 0.5069], ["O", 0.3068, 0.1722, 0.7636], ["O", 0.6304, 0.6052, 0.9728], ["O", 0.7608, 0.4983, 0.8377], ["O", 0.3151, 0.396, 0.6471], ["Pr", 0.2423, 0.1204, 0.5293], ["O", 0.2972, 0.2625, 0.4739], ["O", 0.4631, 0.1901, 0.5369], ["O", 0.9327, 0.7415, 0.5209], ["O", 0.916, 0.3038, 0.8404], ["O", 0.4078, 0.7859, 0.7583], ["O", 0.7974, 0.7879, 0.7643], ["Pr", 0.1314, 0.3031, 0.6125], ["Pr", 0.5102, 0.252, 0.477], ["Pr", 0.9389, 0.2291, 0.7001], ["O", 0.0455, 0.8434, 0.61], ["Pr", 0.5427, 0.5014, 0.8166], ["O", 0.6065, 0.1534, 0.609], ["Er", 0.8722, 0.9888, 0.9175], ["O", 0.6229, 0.5806, 0.7568], ["O", 0.131, 0.308, 0.5391], ["Er", 0.8831, 0.4985, 0.6471], ["Pr", 0.2432, 0.0081, 0.624], ["O", 0.9416, 0.316, 0.6385], ["O", 0.8815, 0.5933, 0.9041], ["O", 0.7667, 0.1354, 0.8848], ["O", 0.3451, 0.962, 0.5617], ["Er", 0.1556, 0.0523, 0.7393], ["Er", 0.6361, 0.0546, 0.664], ["Pr", 0.7664, 0.0284, 0.4815], ["Pr", 0.3483, 0.104, 0.8361], ["O", 0.2775, 0.7044, 0.6768], ["Er", 0.4101, 0.8569, 0.6924], ["O", 0.7103, 0.037, 0.9562], ["O", 0.5428, 0.7705, 0.5548], ["Pr", 0.2429, 0.5379, 0.867], ["O", 0.9324, 0.1961, 0.949], ["O", 0.2626, 0.9231, 0.8182], ["O", 0.4483, 0.781, 0.9533], ["O", 0.8078, 0.4292, 0.9616], ["Pr", 0.4664, 0.3033, 0.5988], ["O", 0.7392, 0.9179, 0.538], ["Er", 0.9726, 0.1293, 0.8232], ["O", 0.3658, 0.6184, 0.816], ["Pr", 0.5475, 0.9911, 0.5716], ["Pr", 0.3355, 0.7969, 0.5216], ["O", 0.0827, 0.0995, 0.5933]]}, "structure_after_r2scan": {"lattice_angstrom": [[11.347, 0.0, 0.0], [0.0, 11.347, 0.0], [0.0, 0.0, 33.474]], "sites_fractional": [["Al", 0.0138, 0.0309, 0.4237], ["Ga", 0.2243, 0.2266, 0.427], ["Al", 0.0004, 0.4756, 0.4297], ["Ga", 0.2762, 0.7656, 0.4246], ["Al", 0.4785, 0.9703, 0.4313], ["Ga", 0.7677, 0.2848, 0.4211], ["Al", 0.521, 0.5361, 0.4344], ["Ga", 0.72, 0.7141, 0.4105], ["As", 0.1323, 0.3754, 0.3822], ["As", 0.375, 0.1185, 0.3861], ["As", 0.1312, 0.884, 0.3844], ["As", 0.3826, 0.6252, 0.3837], ["As", 0.6164, 0.3886, 0.3846], ["As", 0.8709, 0.132, 0.3807], ["As", 0.6225, 0.8802, 0.3821], ["As", 0.8918, 0.6223, 0.3845], ["Al", 0.0032, 0.2537, 0.3396], ["Ga", 0.2532, 0.0024, 0.3395], ["Al", 0.0065, 0.7572, 0.3408], ["Ga", 0.2548, 0.5016, 0.3403], ["Al", 0.4983, 0.2501, 0.3419], ["Ga", 0.7523, 0.0025, 0.3389], ["Al", 0.4987, 0.7498, 0.3392], ["Ga", 0.7519, 0.5, 0.3401], ["As", 0.1246, 0.125, 0.2966], ["As", 0.3754, 0.375, 0.2966], ["As", 0.1246, 0.625, 0.2966], ["As", 0.3754, 0.875, 0.2966], ["As", 0.6246, 0.125, 0.2966], ["As", 0.8754, 0.375, 0.2966], ["As", 0.6246, 0.625, 0.2966], ["As", 0.8754, 0.875, 0.2966], ["Al", 0.0, 0.0, 0.2542], ["Ga", 0.25, 0.25, 0.2542], ["Al", 0.0, 0.5, 0.2542], ["Ga", 0.25, 0.75, 0.2542], ["Al", 0.5, 0.0, 0.2542], ["Ga", 0.75, 0.25, 0.2542], ["Al", 0.5, 0.5, 0.2542], ["Ga", 0.75, 0.75, 0.2542], ["As", 0.1246, 0.375, 0.2119], ["As", 0.3754, 0.125, 0.2119], ["As", 0.1246, 0.875, 0.2119], ["As", 0.3754, 0.625, 0.2119], ["As", 0.6246, 0.375, 0.2119], ["As", 0.8754, 0.125, 0.2119], ["As", 0.6246, 0.875, 0.2119], ["As", 0.8754, 0.625, 0.2119], ["Al", 0.0, 0.25, 0.1695], ["Ga", 0.25, 0.0, 0.1695], ["Al", 0.0, 0.75, 0.1695], ["Ga", 0.25, 0.5, 0.1695], ["Al", 0.5, 0.25, 0.1695], ["Ga", 0.75, 0.0, 0.1695], ["Al", 0.5, 0.75, 0.1695], ["Ga", 0.75, 0.5, 0.1695], ["As", 0.1246, 0.125, 0.1271], ["As", 0.3754, 0.375, 0.1271], ["As", 0.1246, 0.625, 0.1271], ["As", 0.3754, 0.875, 0.1271], ["As", 0.6246, 0.125, 0.1271], ["As", 0.8754, 0.375, 0.1271], ["As", 0.6246, 0.625, 0.1271], ["As", 0.8754, 0.875, 0.1271], ["Al", 0.9994, 0.0004, 0.086], ["Ga", 0.2425, 0.2548, 0.0819], ["Al", 0.0012, 0.5, 0.081], ["Ga", 0.2524, 0.7483, 0.0834], ["Al", 0.5015, 0.9954, 0.0831], ["Ga", 0.7499, 0.2499, 0.0859], ["Al", 0.4967, 0.5018, 0.0846], ["Ga", 0.7478, 0.7501, 0.0844], ["As", 0.1136, 0.3756, 0.0317], ["As", 0.3692, 0.1198, 0.0425], ["As", 0.1212, 0.8767, 0.0436], ["As", 0.3782, 0.6234, 0.0389], ["As", 0.619, 0.369, 0.0442], ["As", 0.8703, 0.12, 0.0443], ["As", 0.617, 0.8583, 0.039], ["As", 0.8741, 0.6313, 0.0397], ["Al", 0.0015, 0.2029, 0.9943], ["Ga", 0.2205, 0.0196, 0.0002], ["Al", 0.9832, 0.7823, 0.9975], ["Ga", 0.2789, 0.4851, 0.9924], ["Al", 0.474, 0.2629, 0.0028], ["Ga", 0.7659, 0.9706, 0.0041], ["Al", 0.523, 0.7096, 0.9897], ["Ga", 0.7286, 0.5081, 0.0041], ["O", 0.0053, 0.0016, 0.7076], ["O", 0.2506, 0.9519, 0.6971], ["O", 0.9336, 0.9368, 0.4544], ["O", 0.2688, 0.5564, 0.9427], ["Er", 0.6862, 0.5229, 0.9112], ["O", 0.3887, 0.8606, 0.4499], ["O", 0.8699, 0.4307, 0.7163], ["O", 0.9315, 0.6683, 0.6788], ["O", 0.9026, 0.1169, 0.525], ["O", 0.2837, 0.4333, 0.7462], ["O", 0.7997, 0.8823, 0.8759], ["Pr", 0.2876, 0.5814, 0.6202], ["Er", 0.1795, 0.3286, 0.789], ["O", 0.6566, 0.3446, 0.7816], ["Er", 0.3359, 0.303, 0.7054], ["O", 0.4706, 0.9657, 0.6419], ["Er", 0.6691, 0.4406, 0.7197], ["Pr", 0.9828, 0.2805, 0.497], ["O", 0.4877, 0.9582, 0.872], ["Er", 0.9398, 0.4819, 0.8516], ["O", 0.3865, 0.3972, 0.86], ["Er", 0.7573, 0.7178, 0.8499], ["O", 0.5611, 0.152, 0.8247], ["O", 0.6267, 0.83, 0.8146], ["Er", 0.6671, 0.9986, 0.8461], ["O", 0.2089, 0.7518, 0.8815], ["O", 0.5898, 0.6377, 0.8707], ["O", 0.0657, 0.4805, 0.4761], ["O", 0.2086, 0.7058, 0.4703], ["O", 0.7722, 0.1197, 0.7119], ["O", 0.3353, 0.1651, 0.9056], ["O", 0.6346, 0.6346, 0.4474], ["O", 0.0869, 0.1499, 0.4474], ["O", 0.0307, 0.9706, 0.7906], ["O", 0.5363, 0.1968, 0.9607], ["O", 0.3657, 0.4602, 0.5681], ["O", 0.1757, 0.9423, 0.5074], ["Er", 0.4297, 0.8066, 0.8278], ["Pr", 0.0885, 0.8094, 0.6869], ["Pr", 0.4631, 0.9956, 0.9378], ["O", 0.5312, 0.2976, 0.7065], ["Pr", 0.7448, 0.7345, 0.6557], ["O", 0.1099, 0.4826, 0.8185], ["O", 0.6237, 0.341, 0.9018], ["Er", 0.1133, 0.8839, 0.8423], ["O", 0.0628, 0.6998, 0.9633], ["O", 0.9038, 0.6507, 0.8185], ["O", 0.7117, 0.5228, 0.6627], ["O", 0.4502, 0.4632, 0.4723], ["Pr", 0.1173, 0.2125, 0.9067], ["Pr", 0.9228, 0.9853, 0.5798], ["O", 0.7203, 0.2361, 0.4713], ["O", 0.8911, 0.3734, 0.4391], ["O", 0.5528, 0.0479, 0.4672], ["O", 0.1002, 0.7037, 0.7471], ["Pr", 0.9173, 0.6216, 0.7508], ["Pr", 0.7224, 0.7373, 0.5415], ["Er", 0.0575, 0.8229, 0.4863], ["Er", 0.867, 0.9762, 0.7498], ["Er", 0.973, 0.5317, 0.9477], ["Er", 0.4375, 0.3188, 0.916], ["Pr", 0.5987, 0.1603, 0.7551], ["O", 0.5716, 0.9722, 0.7229], ["O", 0.8923, 0.8912, 0.9774], ["O", 0.7602, 0.9326, 0.6288], ["Er", 0.7266, 0.226, 0.9426], ["O", 0.3092, 0.1867, 0.6041], ["O", 0.164, 0.2075, 0.8396], ["O", 0.1702, 0.2027, 0.6889], ["O", 0.5712, 0.7429, 0.6883], ["O", 0.2085, 0.6676, 0.5562], ["Er", 0.6174, 0.7773, 0.7502], ["O", 0.0323, 0.0288, 0.8788], ["O", 0.0627, 0.4316, 0.9043], ["O", 0.1317, 0.1383, 0.9781], ["O", 0.8307, 0.653, 0.5944], ["O", 0.2692, 0.9429, 0.9553], ["Er", 0.7212, 0.2792, 0.8407], ["Er", 0.0284, 0.6915, 0.5838], ["Er", 0.2481, 0.7528, 0.9434], ["O", 0.0436, 0.2162, 0.7653], ["O", 0.7909, 0.086, 0.8003], ["O", 0.0861, 0.5324, 0.6184], ["Pr", 0.2865, 0.6363, 0.7496], ["O", 0.3838, 0.3658, 0.9782], ["Pr", 0.2554, 0.4764, 0.5097], ["O", 0.3119, 0.1853, 0.7654], ["O", 0.6237, 0.6016, 0.9733], ["O", 0.7399, 0.4715, 0.8488], ["O", 0.3192, 0.3985, 0.6492], ["Pr", 0.245, 0.1254, 0.5343], ["O", 0.2939, 0.2589, 0.4753], ["O", 0.4667, 0.1879, 0.5406], ["O", 0.9442, 0.7971, 0.5361], ["O", 0.9099, 0.2951, 0.8459], ["O", 0.4239, 0.7939, 0.7612], ["O", 0.8074, 0.8009, 0.7411], ["Pr", 0.1373, 0.3077, 0.6138], ["Pr", 0.507, 0.2535, 0.4799], ["Pr", 0.9467, 0.2302, 0.7017], ["O", 0.0697, 0.847, 0.6165], ["Pr", 0.5437, 0.5015, 0.8184], ["O", 0.6082, 0.1595, 0.6157], ["Er", 0.8722, 0.9966, 0.9184], ["O", 0.6339, 0.5871, 0.7603], ["O", 0.1359, 0.3188, 0.5408], ["Er", 0.8948, 0.4957, 0.6508], ["Pr", 0.2454, 0.0086, 0.6274], ["O", 0.9507, 0.3165, 0.641], ["O", 0.8615, 0.5996, 0.9029], ["O", 0.7548, 0.129, 0.8874], ["O", 0.3408, 0.9617, 0.5661], ["Er", 0.167, 0.0678, 0.7389], ["Er", 0.6491, 0.0457, 0.664], ["Pr", 0.7656, 0.0363, 0.4825], ["Pr", 0.3596, 0.1171, 0.8361], ["O", 0.2855, 0.7104, 0.6797], ["Er", 0.4242, 0.863, 0.6945], ["O", 0.7094, 0.033, 0.9574], ["O", 0.5323, 0.7828, 0.5521], ["Pr", 0.2416, 0.5431, 0.8677], ["O", 0.9251, 0.1933, 0.9484], ["O", 0.2793, 0.933, 0.8224], ["O", 0.4456, 0.7856, 0.954], ["O", 0.8019, 0.4289, 0.9613], ["Pr", 0.4658, 0.3052, 0.6026], ["O", 0.7282, 0.9365, 0.5401], ["Er", 0.9771, 0.1359, 0.8212], ["O", 0.3667, 0.6274, 0.8184], ["Pr", 0.5427, 0.0006, 0.5749], ["Pr", 0.3368, 0.804, 0.5232], ["O", 0.0929, 0.101, 0.5903]]}, "definitions": "The barrier for holes is the channel's valence edge less the insulator's, and that for electrons is the insulator's conduction edge less the channel's. By our own rule, the glass's valence edge passes over one filled level for every 20 anions, which in oxides usually puts it 0.2 to 0.7 eV under the highest, and with nitrogen can put it further. Its conduction edge passes over up to as many empty levels that are spread over fewer than ten atoms.", "run_times": ["r²SCAN and HSE06 on the channel's crystal in our DFT code (8 atoms): 41 s on 16 vCPUs (AMD EPYC).", "melt, quench and vibrations of the glass with PET-MAD, 6 runs (95 atoms): 761 to 2,011 s each on 4 vCPUs (AMD EPYC, Intel Xeon).", "r²SCAN relaxation of the glass in our DFT code, 6 runs (95 atoms): 134 to 705 s each on 16 vCPUs (AMD EPYC, Intel Xeon).", "levels of the glass in our DFT code, once with HSE06 and twice with dielectric-dependent PBE0, 6 runs (95 atoms): 256 to 646 s each on 16 vCPUs (AMD EPYC, Intel Xeon).", "melt and quench of the insulator on the channel with PET-MAD, 10 runs (220 atoms): 600 to 1,286 s each on 16 vCPUs (AMD EPYC, Intel Xeon).", "r²SCAN relaxation of the stack in our DFT code, 10 runs (220 atoms): 329 to 765 s each on 16 vCPUs (AMD EPYC, Intel Xeon)."]}